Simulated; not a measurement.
{"formula": "TmMn4Al8", "space_group": "I4/mmm", "property": "orbital make-up of the electronic states", "method": {"name": "r²SCAN, with Löwdin's projections of the states", "program": "our DFT code", "known_error": "In our tests on 61 crystals, our DFT code and VASP agreed within 0.05 eV on a centre and 1 point on a share nine times in ten, but another choice of orbitals often changes a share by 10 to 60% of itself, and typically moves a centre by 0.1 eV, or by 0.3 for an early metal's d and 0.7 for a metal's p."}, "notes": ["Our DFT code projects the states on free atoms' orbitals, made orthogonal by Löwdin's method, and our own script averages over energy, so counts and shares are approximate.", "A shell's centre is the mean energy of the middle 80% of its filled states, over all its element's atoms, and its marks are the means around their 10% and 90% points. Its count includes its share of the bonds, so a formally empty shell has one too.", "Energies are from the Fermi level, and states are counted down to −12 eV, or −17 for Tm 5d and Al 3p. A shell may have gaps between its marks, so its centre is a mean and needn't be a level. Weight in a distant band can pull a mark far out, and the centre too.", "Densities of states are of both spins, and are converged to about 5%, except beside narrow peaks and in dips. Those at the Fermi level are averaged over about 0.1 eV, so beside a steep edge they take in its tail.", "The rest of the states lies in shells that aren't named, such as most elements' outer s, or in no orbital, as between the atoms. Most metals' empty p shells aren't projected on, so their neighbours' counts and shares take in part of that weight.", "The d shell of Tm is wide enough to take in part of the neighbours' states, so its weight in the filled states and at the Fermi level can be too high.", "The remaining notes are on the crystal's structure and ground state.", "Tm is calculated as trivalent, with its 4f electrons held in the core, so their moment and levels are left out. Its PAW file is pslibrary's, regenerated with an added f projector that was set by agreement with VASP.", "A non-collinear magnetic order, of which none was calculated, may be lower.", "r²SCAN can give a metal moments that are too large, or that the real one lacks, and can choose the wrong order."], "caution": "The crystal's structure or ground state is in some doubt; see the notes after the results.", "values": {"filled_shells": {"Tm 5d": {"electrons_per_atom": 2.4, "centre_eV": -2.54, "lower_mark_eV": -6.1, "upper_mark_eV": -0.6}, "Mn 3d": {"electrons_per_atom": 5.9, "centre_eV": -2.38, "lower_mark_eV": -4.1, "upper_mark_eV": -0.6}, "Al 3p": {"electrons_per_atom": 2.3, "centre_eV": -3.68, "lower_mark_eV": -7.7, "upper_mark_eV": -0.9}}, "states_at_the_fermi_level_per_eV_per_atom": 0.28, "mean_states_per_eV_per_atom_in_ranges_from_the_fermi_level": {"−1.5 to 0 eV": 0.61, "−0.3 to 0 eV": 0.41, "0 to 0.3 eV": 0.27, "0 to 1.5 eV": 0.56}, "shares_at_the_fermi_level_percent": {"Mn 3d": 53, "Al 3p": 25, "Tm 5d": 7, "the rest": 14}, "states_at_the_fermi_level_per_eV_per_atom_of_its_element": {"Tm 5d": 0.27, "Mn 3d": 0.49, "Al 3p": 0.11}}, "structure": {"cell": {"a": 8.854, "c": 5.073}, "sites": [["Tm", "2a", 0, 0, 0], ["Mn", "8f", 0.25, 0.25, 0.25], ["Al", "8i", 0.3411, 0, 0], ["Al", "8j", 0.2798, 0.5, 0]], "relaxed_in": "r²SCAN", "starting_structure": "a calculated one from the Materials Project"}, "ground_state": {"method": "r²SCAN", "program": "our DFT code", "energy_above_hull_meV_per_atom": 0, "magnetic_order_without_4f_moments": "antiferromagnetic"}, "notes_on_the_results": {"notes": ["Within 1.5 eV of the Fermi level the density of states, per eV and atom and averaged over about 0.1 eV, is highest (0.79) at −1.30 eV. Within 1.5 eV of the Fermi level it is lowest (0.26) at +0.15 eV.", "The remaining notes are on the crystal's structure and ground state.", "Against the structure on which the magnetic orders were first compared, the lowest one's relaxation strains the crystal by up to 2.4% and shifts atoms by up to 0.04 Å."]}, "run_times": {"this_property": ["Our DFT code, r²SCAN single point with density of states (26 atoms, 112 k-points, 832-point k-mesh for the density of states, spin-polarised): 51 s on 16 vCPUs (AMD EPYC)."]}}